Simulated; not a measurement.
{"guest": "Hf", "face": "CoSi₂(110)", "about": "Hf in place of Co, from the face inwards. That bears on whether it gathers at the face of a growing film of CoSi2, or is buried in it. The face was cut from the crystal with a = 5.35 Å, with Co and Si outermost.", "method": "Plane-wave PAW DFT in VASP 6.6.1, with its usual datasets at 450 eV. rev-vdW-DF2 made the structures, from the proposals of the learned potential PET-MAD. RPBE, BEEF-vdW and r²SCAN+rVV10 are single points on those, with all lengths scaled to each one's own lattice. The face is an ideal one, in a small cell with no other defect, and energies are electronic unless they say otherwise. The slab is Co24Si48, 9.5 Å thick with its lowest 24 atoms held, in a cell of 0.81 nm² by 23 Å. Its k-mesh is 2×2 shifted for structures and 4×4 shifted for energies, which are extrapolated from a Gaussian smearing of 0.2 eV, and have a dipole correction. The slab's runs have no spin, and each state was tested for a magnet from one start in rev-vdW-DF2. Against rev-vdW-DF2's, lengths are +0.7% in RPBE, +0.2% in BEEF-vdW, -0.7% in r²SCAN+rVV10. The guest is counted from solid Hf, and the atom that it replaces from ferromagnetic solid Co, which needn't be in equilibrium with this compound.", "search": "One Co atom was replaced in each of 3 of its planes. At each site, PET-MAD relaxed 32 starts up to 1.5 Å off the site, and DFT the lowest one or two that stayed within 2.4 Å of it and left the other atoms on theirs. Any structure in which whole planes of the film had slid was set aside, even if lower, since these values are for the unfaulted film. The guest may be lower between the atoms, on top of the face, or where a neighbour has filled the site, none of which is sought here, and nor is any barrier.", "known_errors": ["Our check against measurements, mostly quoted ones, had only lone atoms in pure metals, with no halogen and only two on a lattice site. It added the interstitials' zero-point energies. For the deepest H's energy against the enthalpy of solution in the bulk, in 14 cases (H), rev-vdW-DF2 was off by a mean 0.11 eV (24% of their mean size), and by 21% in the changes between them, which met our mark. The first figure is 42% in RPBE, 52% in BEEF-vdW and 23% in r²SCAN+rVV10. For the face's state against the deepest, beside the enthalpy of segregation, in 15 cases (C, S, Si and H), rev-vdW-DF2 was off by a mean 0.29 eV (23% of their mean size), and by 56% in the changes between them, which missed our mark. The first figure is 25% in RPBE, 25% in BEEF-vdW and 30% in r²SCAN+rVV10. Those on a lattice site were off by 0.70 eV (50%) and 0.75 eV (79%), against measurements that we had marked beforehand as weak.", "In random samples, the differences between a case's states and tops moved by a mean 0.01 eV (1% of their mean size) and at most 0.10 eV, in 174 cases, with two more k-points each way in rev-vdW-DF2. Lone atoms' formation energies then moved by a mean 0.01 eV (1% of their mean size) and at most 0.14 eV, in 171 cases. The Bader charges' grid wasn't tested.", "Our DFT code, a second code with its own datasets, differed on the energies between states and tops by a mean 0.02 eV (1% of their mean size) and at most 0.14 eV, in 122 cases, and in r²SCAN+rVV10 by a mean 0.02 eV (1% of their mean size) and at most 0.15 eV, in 122 cases. It didn't repeat the formation energies.", "On lattice sites, a larger slab moved those differences in rev-vdW-DF2 by a mean 0.11 eV (13% of their mean size) and at most 0.53 eV, in 18 cases, and the formation energies by a mean 0.09 eV (5% of their mean size) and at most 0.59 eV, in 20 cases.", "Between the atoms, a larger slab moved those differences in rev-vdW-DF2 by a mean 0.08 eV (4% of their mean size) and at most 0.37 eV, in 9 cases, and the formation energies by a mean 0.05 eV (4% of their mean size) and at most 0.20 eV, in 9 cases.", "With three times the starts, on the same potential, 1 of 119 states and 1 of 15 tops were new or over 0.05 eV lower."], "sites": [{"site_under_the_outermost_atoms_Å": 0.0, "the_guest_lies": "beside or over the vacancy, rather than in it", "formation_energy_eV": {"rev-vdW-DF2": 0.46, "RPBE": 0.47, "BEEF-vdW": 0.42, "r²SCAN+rVV10": 0.22, "range": "0.25 eV, 64% of their mean size", "signs": "agree"}, "energy_over_that_at_3.8_Å_eV": {"rev-vdW-DF2": -1.89, "RPBE": -1.72, "BEEF-vdW": -1.76, "r²SCAN+rVV10": -2.03, "range": "0.31 eV, 17% of their mean size", "signs": "agree"}, "in_rev-vdW-DF2": {"move_off_the_site_Å": 0.81, "height_over_the_clean_face's_outermost_atoms_Å": 0.81, "nearest_neighbours_Å": {"Si": [2.66, 2.66, 2.66, 2.66, 2.82, 2.82]}, "bader_charge_e": 1.16, "largest_move_of_a_film_atom_Å": 0.3, "it_and_its_neighbours_Å": "Hf 0.00 0.00 0.81; Si -0.72 2.44 0.05; Si -2.54 -0.14 0.05; Si 0.72 -2.44 0.05; Si 2.54 0.14 0.05; Si 0.76 1.07 -1.69; Si -0.76 -1.07 -1.69"}}, {"site_under_the_outermost_atoms_Å": 1.9, "the_guest_lies": "beside or over the vacancy, rather than in it", "formation_energy_eV": {"rev-vdW-DF2": 1.24, "RPBE": 1.22, "BEEF-vdW": 1.16, "r²SCAN+rVV10": 1.02, "range": "0.22 eV, 19% of their mean size", "signs": "agree"}, "energy_over_that_at_3.8_Å_eV": {"rev-vdW-DF2": -1.11, "RPBE": -0.97, "BEEF-vdW": -1.01, "r²SCAN+rVV10": -1.22, "range": "0.25 eV, 23% of their mean size", "signs": "agree"}, "in_rev-vdW-DF2": {"move_off_the_site_Å": 1.21, "height_over_the_clean_face's_outermost_atoms_Å": -0.72, "nearest_neighbours_Å": {"Si": [2.7, 2.7, 2.7, 2.7, 2.7, 2.7, 3.17, 3.17], "Co": [3.26, 3.26, 3.26, 3.26]}, "bader_charge_e": 1.33, "largest_move_of_a_film_atom_Å": 1.31, "it_and_its_neighbours_Å": "Hf 0.00 0.00 -0.72; Si -2.43 0.09 -1.90; Si -0.89 2.26 -1.90; Si 0.90 -2.26 -1.89; Si 2.43 -0.10 -1.89; Si -1.17 -1.66 1.07; Si 1.17 1.65 1.07; Si -0.73 -1.04 -3.63; Si 0.74 1.04 -3.62; Co 0.07 -3.18 -0.02; Co 3.02 1.00 -0.02; Co -3.02 -1.01 -0.02; Co -0.06 3.19 -0.02"}}, {"site_under_the_outermost_atoms_Å": 3.8, "the_guest_lies": "beside or over the vacancy, rather than in it", "formation_energy_eV": {"rev-vdW-DF2": 2.35, "RPBE": 2.19, "BEEF-vdW": 2.17, "r²SCAN+rVV10": 2.24, "range": "0.18 eV, 8% of their mean size", "signs": "agree"}, "in_rev-vdW-DF2": {"move_off_the_site_Å": 0.92, "height_over_the_clean_face's_outermost_atoms_Å": -2.87, "nearest_neighbours_Å": {"Si": [2.59, 2.59, 2.65, 2.65, 2.66, 2.66, 3.01, 3.01]}, "bader_charge_e": 1.23, "largest_move_of_a_film_atom_Å": 1.02, "it_and_its_neighbours_Å": "Hf 0.00 0.00 -2.87; Si 0.99 1.40 -0.93; Si -0.99 -1.40 -0.93; Si 0.86 -2.31 -3.85; Si 2.47 -0.04 -3.85; Si -2.47 0.04 -3.85; Si -0.86 2.31 -3.85; Si -0.75 -1.05 -5.58; Si 0.74 1.06 -5.58"}}], "doubts": ["Some of these results are doubtful; see the notes after them."], "notes_on_the_results": {"doubts": ["The state at 1.9 Å has one of the film's atoms 1.3 Å off its site, so its energy includes that rearrangement.", "The state at 1.9 Å isn't the lowest that was found. A structure with the guest over 2.4 Å from the site lies 0.26 eV lower, in rev-vdW-DF2 on the structures' mesh, and such structures weren't sought for themselves."]}, "run_times": ["rev-vdW-DF2 single points on a crystal at several volumes in VASP, 3 runs (2 to 3 atoms): 280 to 432 s each on 16 vCPUs (AMD EPYC, Intel Xeon).", "RPBE single points on a crystal at several volumes in VASP, 3 runs (2 to 3 atoms): 37 to 76 s each on 16 vCPUs (AMD EPYC).", "BEEF-vdW single points on a crystal at several volumes in VASP, 3 runs (2 to 3 atoms): 399 to 448 s each on 16 vCPUs (AMD EPYC).", "r²SCAN+rVV10 single points on a crystal at several volumes in VASP, 3 runs (2 to 3 atoms): 148 to 334 s each on 16 vCPUs (AMD EPYC, Intel Xeon).", "a search with the learned potential PET-MAD, 4 runs (72 atoms): 59 to 98 s each on 16 vCPUs (AMD EPYC, Intel Xeon).", "rev-vdW-DF2 relaxation of a slab in VASP, with the learned potential PET-MAD choosing the steps, 9 runs (72 atoms): 287 to 623 s each on 16 vCPUs (AMD EPYC, Intel Xeon).", "rev-vdW-DF2 single point on a slab in VASP, with Bader's charges by critic2, 4 runs (72 atoms): 381 to 737 s each on 16 vCPUs (AMD EPYC, Intel Xeon).", "RPBE, BEEF-vdW and r²SCAN+rVV10 single points on a slab in VASP, 4 runs (72 atoms): 2,186 to 3,153 s each on 16 vCPUs (AMD EPYC, Intel Xeon).", "rev-vdW-DF2 test for spin in VASP, 4 runs (72 atoms): 655 to 1,066 s each on 16 vCPUs (AMD EPYC, Intel Xeon)."]}